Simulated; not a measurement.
{"formula": "CuRuTeO6", "space_group": "C2/c", "property": "magnetic moments under pressure", "method": {"name": "r²SCAN, from cells of slightly less and more volume with the shape and atoms relaxed, at 0 K", "program": "dft", "known_error": "In our tests of r²SCAN on three strongly magnetic metals, the net moment's fall with pressure was within 12% of the measured one in two of them, but three times too small in YFe₂, and in 29 crystals whose d ln m/d ln V was 1 or more, another meta-GGA found no magnetic order in half, and typically differed by a factor of two in the rest."}, "notes": ["The values leave out spin–orbit coupling.", "The remaining notes are on the crystal's structure and ground state.", "r²SCAN binds monovalent Cu in oxides too weakly against divalent Cu and the metal, by about 0.1 eV for each Cu atom in our test against measurement. So it makes Cu₂O unstable against CuO and Cu, though the real one is stable.", "Without a U, r²SCAN can turn an insulating oxide or halide with moments into a metal.", "The magnetic orders were compared without spin–orbit coupling, which is strong on Ru, and can change which is lowest.", "r²SCAN can give a metal moments that are too large, or that the real one lacks, and can choose the wrong order."], "caution": "Some of these results are doubtful; see the notes after them.", "structure": {"cell": {"a": 5.215, "b": 8.728, "c": 8.913, "beta": 94.05}, "sites": [["Cu", "4a", 0, 0, 0], ["Ru", "4e", 0, 0.3294, 0.25], ["Te", "4e", 0, 0.6646, 0.25], ["O", "8f", 0.1331, 0.4979, 0.134], ["O", "8f", 0.1629, 0.1793, 0.6317], ["O", "8f", 0.1684, 0.1706, 0.1306]], "relaxed_in": "r²SCAN", "starting_structure": "a calculated one from the Alexandria database"}, "values": {"log_moment_slope_with_log_volume": 0.03, "hydrostatic_bulk_modulus_GPa": 98.6}, "ground_state": {"method": "r²SCAN", "program": "dft", "energy_above_hull_meV_per_atom": 72, "magnetic_order": "ferromagnetic"}, "notes_on_the_results": {"notes": ["With 2% less and more volume (steps of 0.02 in ln V), and the shape and atoms relaxed, in the same magnetic order, the pressure changes by +2.16 and −1.79 GPa, which is a bulk modulus of 98.6 GPa. Each 1% of volume changes a by 0.32%, b by 0.03% and c by 0.71%, and the angles too.", "The integral of the spin density's size, which is 0.34 μB per atom, changes by −0.07% when squeezed and by +0.06% when stretched, so d ln m/d ln V is 0.03. The net moment doesn't change.", "Its elastic constants didn't settle whether the structure is mechanically stable, and these results are for it with its symmetry kept.", "The remaining notes are on the crystal's structure and ground state.", "The crystal's relaxation began in space group P-31c with 18 atoms in the primitive cell, and didn't keep that symmetry."]}, "run_times": {"this_property": ["r²SCAN relaxation in a fixed cell, 9 runs (72 atoms, 120 k-points, spin-polarised): from 3.5 min (2 steps) to 9.4 min (5 steps) on 16 vCPUs (AMD EPYC), summing to 63 min."]}}